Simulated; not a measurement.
{"material": "amorphous In₅₄Sn₃₂Ga₁₄ oxide", "nominal_atomic_percent": {"Ga": 5.26, "In": 20.3, "O": 62.41, "Sn": 12.03}, "how_its_cells_were_made": "The learned potential PET-MAD-S 1.6 cooled 6 melts of about 100 atoms (starting temperature 3600 to 4100 K) at 78 to 89 K/ps, with its pressure corrected to DFT's, to 45% of their starting temperature, and then to 300 K in a few ps. VASP, in r²SCAN+rVV10 without spin, then relaxed each glass's atoms and volume at 0 K. Springs kept the hot anions from pairing. So fast a quench leaves more disorder than a real glass has, and the composition may really crystallise or unmix.", "cell": "Number 6 of 6. One cell's values scatter about the glass's.", "atoms_in_the_cell": {"Ga": 6, "In": 20, "O": 63, "Sn": 12}, "structure": {"method": "A learned potential's quench, last relaxed in r²SCAN+rVV10 by our DFT code.", "cubic_cell_side_angstrom": 10.938, "positions_angstrom": {"Ga": [[1.35, 2.27, 8.98], [0.92, 10.58, 10.06], [9.9, 7.91, 5.94], [9.62, 1.57, 3.62], [3.82, 0.34, 1.12], [5.28, 1.28, 6.86]], "In": [[10.43, 2.93, 0.91], [3.59, 9.79, 8.83], [3.86, 8.13, 2.86], [9.27, 3.37, 6.84], [6.74, 5.53, 6.41], [2.39, 7.51, 6.36], [5.74, 5.15, 1.25], [0.94, 10.76, 2.21], [3.98, 5.14, 4.14], [5.66, 8.8, 6.41], [2.41, 5.57, 0.66], [4.59, 2.33, 9.94], [0.63, 10.82, 6.95], [7.78, 4.36, 9.61], [6.06, 10.65, 3.48], [9.04, 0.84, 9.59], [8.52, 8.75, 8.85], [6.48, 2.82, 4.6], [6.05, 9.83, 0.29], [7.22, 7.4, 3.56]], "O": [[8.27, 5.08, 7.73], [4.67, 2.58, 7.93], [5.25, 5.35, 7.97], [8.24, 5.94, 2.36], [10.16, 8.05, 2.17], [4.91, 10.51, 7.36], [2.02, 0.54, 8.62], [9.27, 4.56, 0.16], [9.64, 1.53, 5.52], [4.07, 7.89, 7.63], [4.85, 8.55, 10.17], [3.8, 5.81, 10.05], [4.77, 1.13, 5.0], [7.3, 9.13, 2.3], [0.46, 2.8, 7.46], [3.75, 2.19, 0.9], [2.17, 10.76, 0.51], [7.57, 1.33, 3.52], [2.65, 3.46, 9.46], [6.0, 0.71, 1.55], [4.64, 0.23, 10.22], [9.22, 3.23, 2.78], [0.56, 7.37, 5.26], [2.92, 6.89, 4.39], [1.66, 8.92, 9.39], [8.6, 2.62, 8.69], [5.33, 4.3, 5.36], [2.97, 0.81, 2.93], [5.41, 6.73, 2.62], [6.67, 6.04, 10.51], [8.84, 6.84, 4.88], [6.34, 3.28, 10.85], [2.47, 3.59, 4.06], [3.77, 4.66, 2.03], [4.6, 9.72, 1.84], [0.01, 5.69, 2.75], [6.84, 7.81, 8.02], [0.14, 1.72, 10.22], [6.03, 7.09, 5.27], [10.65, 10.25, 0.53], [4.51, 9.42, 4.49], [2.74, 4.59, 6.38], [9.92, 9.77, 5.96], [9.55, 7.64, 10.36], [8.03, 9.94, 10.67], [10.66, 4.18, 5.3], [8.76, 1.54, 0.66], [2.24, 7.33, 1.79], [10.03, 7.66, 7.76], [7.04, 1.7, 6.35], [10.45, 10.45, 8.73], [1.67, 1.2, 5.57], [1.78, 9.38, 3.53], [6.3, 3.67, 2.65], [0.5, 1.85, 2.62], [1.72, 6.33, 8.04], [7.92, 10.61, 8.03], [0.6, 6.13, 10.77], [2.28, 9.65, 6.33], [9.81, 10.74, 3.07], [1.34, 3.83, 1.05], [7.14, 9.78, 5.15], [8.02, 4.19, 5.17]], "Sn": [[8.31, 0.1, 6.13], [7.2, 2.29, 1.59], [3.05, 10.83, 4.79], [5.38, 6.95, 9.19], [9.8, 6.32, 0.99], [2.45, 2.77, 2.29], [1.43, 3.23, 5.72], [9.39, 4.98, 3.89], [3.29, 4.89, 8.24], [9.09, 9.67, 1.52], [0.44, 7.35, 9.23], [0.93, 7.48, 3.31]]}}, "density": {"method": "The volume that VASP's r²SCAN+rVV10 gave after the learned potential's quench.", "known_error": "It was 4% from the measured density (root mean square) in 45 oxide glasses and dense films.", "g_per_cm3": 6.53}, "thermal_conductivity": {"method": "Calculated by the harmonic theory of Allen and Feldman, in r²SCAN+rVV10 without spin, by our plane-wave PAW DFT code. That relaxed the cell's atoms again at its volume, to 0.003 eV/Å, and found its force constants by perturbation theory, at 500 eV and Γ. They were interpolated to 4×4×4 wavevectors, with the long-ranged forces of the Born charges. A mode's diffusivity sums its couplings to the others by the heat flux, and we gave that sum's delta function a Gaussian's standard deviation of 1 meV, which is four spacings of the lower half of the modes. The modes have Bose–Einstein statistics, and the structure is frozen at every temperature. Anharmonicity, the long free paths of sound waves, any electrons' heat and a film's interfaces are left out.", "known_error": "It usually reads low, and it failed its check on films. For about 55 bulk oxide glasses at room temperature, it gave a median 0.8 of the measured value, and 0.65 to 1.1 for eight in ten. About a quarter of those were measured as diffusivities, which we multiplied by our own heat capacities. For 19 oxide and nitride films the median was 0.8 too, but that range was 0.5 to 1.6, and it predicted the changes between one laboratory's films no better than assuming none. In–Zn and In–Ga–Zn oxides read 0.45 to 0.75, and no oxide of Hf or Zr could be checked. Other temperatures are nearly unchecked, and the cold values can be much lower still, as Si₃N₄'s was at 100 K.", "at_300_k_w_per_m_k": 0.772, "along_x_y_and_z_at_300_k_w_per_m_k": [0.766, 0.726, 0.824], "by_temperature_w_per_m_k": {"100 K": 0.436, "150 K": 0.571, "200 K": 0.664, "250 K": 0.728, "300 K": 0.772, "400 K": 0.826, "500 K": 0.855, "600 K": 0.872}}, "dielectric_response": {"method": "Perturbation theory in r²SCAN+rVV10 by our DFT code, on a shifted 2×2×2 mesh, with the ions' part from the harmonic modes at Γ. One soft mode can dominate that part in a cell.", "known_error": "These weren't themselves checked against measurements. In 356 oxide cells both constants were a median 2% above those of a method in VASP, whose static constant erred by about 25% against measured oxides. That one was 1.6 to 1.8 times too high for five of nine films with much La or Zr, and only 0.4 to 0.6 of the four highest measured constants, those of Nb₂O₅, SrTa₂O₆, LaLuO₃ and a bismuth borate.", "electronic_dielectric_constant": 4.26, "static_dielectric_constant": 16.3, "mean_born_charges_e": {"Ga": 2.98, "In": 3.31, "O": -2.1, "Sn": 4.02}}, "run_times": ["r²SCAN+rVV10 relaxation, perturbation theory with a field and Allen–Feldman sums in our DFT code (101 atoms): 792 s on 16 vCPUs (AMD EPYC)."]}